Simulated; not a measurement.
{"formula": "EuIrAgH6", "space_group": "F-43m", "property": "orbital make-up of the electronic states", "method": {"name": "r²SCAN, with Löwdin's projections of the states", "program": "our DFT code", "known_error": "In our tests on 61 crystals, our DFT code and VASP agreed within 0.05 eV on a centre and 1 point on a share nine times in ten, but another choice of orbitals often changes a share by 10 to 60% of itself, and typically moves a centre by 0.1 eV, or by 0.3 for an early metal's d and 0.7 for a metal's p."}, "notes": ["Our DFT code projects the states on free atoms' orbitals, made orthogonal by Löwdin's method, and our own script averages over energy, so counts and shares are approximate.", "A shell's centre is the mean energy of the middle 80% of its filled states, over all its element's atoms, and its marks are the means around their 10% and 90% points. Its count includes its share of the bonds, so a formally empty shell has one too.", "Energies are from the valence-band top, and states are counted down to −12 eV, or −17 for Eu 5d. A shell may have gaps between its marks, so its centre is a mean and needn't be a level. Weight in a distant band can pull a mark far out, and the centre too.", "The shares of the highest filled and the lowest empty state are means over any states that are degenerate with them. Those within 0.3 eV can differ, since a flatter band nearby can outweigh that state.", "The rest of the states lies in shells that aren't named, such as most elements' outer s, or in no orbital, as between the atoms. Most metals' empty p shells aren't projected on, so their neighbours' counts and shares take in part of that weight.", "The d shell of Eu is wide enough to take in part of the neighbours' states, so its weight in the filled states can be too high.", "These states are calculated without spin–orbit coupling, which would split Eu 4f and Ir 5d, and could mix or swap the make-up of the band edges.", "The remaining notes are on the crystal's structure and ground state.", "r²SCAN can make the volume of a compound of divalent Eu 5% too small.", "r²SCAN puts europium's filled 4f states too high, so the real gap may be much wider than r²SCAN's.", "With spin–orbit coupling a gap in r²SCAN is usually too narrow, so it needn't be nearer the real one than the gap without.", "r²SCAN can choose the wrong magnetic order, or give one to a crystal that really has none."], "structure": {"cell": {"a": 7.217}, "sites": [["Eu", "4a", 0, 0, 0], ["Ir", "4c", 0.25, 0.25, 0.25], ["Ag", "4b", 0.5, 0.5, 0.5], ["H", "24g", 0.018, 0.25, 0.25]], "relaxed_in": "r²SCAN", "starting_structure": "a calculated one, made by putting other elements into a structure from the Materials Project or the Crystallography Open Database and relaxing it with the learned potential PET-OMat"}, "values": {"filled_shells": {"Eu 5d": {"electrons_per_atom": 1.6, "centre_eV": -5.31, "lower_mark_eV": -8.4, "upper_mark_eV": -3.3}, "Eu 4f": {"electrons_per_atom": 6.9, "centre_eV": -0.06, "lower_mark_eV": -0.1, "upper_mark_eV": 0.0}, "Ir 5d": {"electrons_per_atom": 8.0, "centre_eV": -4.76, "lower_mark_eV": -7.8, "upper_mark_eV": -3.4}, "Ag 4d": {"electrons_per_atom": 9.9, "centre_eV": -4.92, "lower_mark_eV": -6.0, "upper_mark_eV": -3.5}, "H 1s": {"electrons_per_atom": 1.1, "centre_eV": -6.01, "lower_mark_eV": -8.8, "upper_mark_eV": -3.6}}, "shares_within_0.3_eV_of_the_valence_band_top_percent": {"Eu 4f": 98, "Ir 5d": 1, "Eu 5d": 1}, "shares_within_0.3_eV_of_the_conduction_band_bottom_percent": {"Eu 5d": 31, "Ir 5d": 28, "H 1s": 18, "Eu 4f": 14, "Ag 4d": 2, "the rest": 6}, "shares_of_the_highest_filled_state_percent": {"Eu 4f": 98, "Ir 5d": 1}, "shares_of_the_lowest_empty_state_percent": {"Eu 4f": 28, "Eu 5d": 26, "Ir 5d": 25, "H 1s": 15, "Ag 4d": 2, "the rest": 4}, "other_spins_edge_below_the_valence_band_top_eV": 2.95, "other_spins_edge_above_the_conduction_band_bottom_eV": 0.15, "top_and_bottom_have_opposite_spins": false}, "ground_state": {"method": "r²SCAN", "program": "our DFT code", "energy_above_hull_meV_per_atom": 0, "magnetic_order": "ferromagnetic"}, "run_times": {"this_property": ["Our DFT code, r²SCAN single point with density of states (9 atoms, 7×7×7 k-mesh, 13×13×13 k-mesh for the density of states, spin-polarised): 20 s on 16 vCPUs (Intel Xeon)."]}}